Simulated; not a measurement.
{"formula": "Au4InSn3", "space_group": "P2/c", "property": "electric field gradients and quadrupole couplings", "method": {"name": "r²SCAN", "program": "dft", "known_error": "These runs use's own PAW data, which differ from the ground state's."}, "notes": ["The gradients are for atoms at rest. Vzz is the tensor's principal value of largest size. A coupling is the size of eQVzz/h, for the isotope's tabulated quadrupole moment Q (Stone, IAEA, INDC(NDS)-0833, 2021). A site's number counts its element's sites in the structure's order.", "Spin–orbit coupling is left out, which can move the gradients at and beside Au, In and Sn. In our tests it moved some heavy elements' by next to nothing, and Bi's in Bi₂Se₃ by over half."], "caution": "Some of these results are doubtful; see the notes after them.", "values": {"sites": {"Au1": {"Vzz_1e21_V_per_m2": -5.41, "asymmetry": 0.57, "Vzz_axis": "at 25° to its shortest bond (to Sn)", "isotope": "197Au", "quadrupole_coupling_size_MHz": 71.5, "highest_NQR_line_MHz": 37.6}, "Au2": {"Vzz_1e21_V_per_m2": 5.19, "asymmetry": 0.28, "Vzz_axis": "at 80° to its shortest bond (to Sn)", "isotope": "197Au", "quadrupole_coupling_size_MHz": 68.6, "highest_NQR_line_MHz": 34.8}, "In": {"Vzz_1e21_V_per_m2": 2.11, "asymmetry": 0.78, "isotope": "115In", "quadrupole_coupling_size_MHz": 39.5, "highest_NQR_line_MHz": 6.25}, "Sn1": {"Vzz_1e21_V_per_m2": 2.95, "asymmetry": 0.71}, "Sn2": {"Vzz_1e21_V_per_m2": 3.66, "asymmetry": 0.84}, "Sn3": {"Vzz_1e21_V_per_m2": 3.48, "asymmetry": 0.59}}}, "structure": {"cell": {"a": 6.994, "b": 8.314, "c": 6.785, "beta": 111.35}, "sites": [["Au", "4g", 0.2496, 0.125, 0.5005], ["Au", "4g", 0.2505, 0.3748, -0.0004], ["In", "2e", 0, 0.8755, 0.25], ["Sn", "2e", 0, 0.3745, 0.25], ["Sn", "2f", 0.5, 0.1245, 0.25], ["Sn", "2f", 0.5, 0.6256, 0.25]], "relaxed_in": "r²SCAN", "starting_structure": "a calculated one from the Alexandria database"}, "ground_state": {"method": "r²SCAN", "program": "dft", "energy_above_hull_meV_per_atom": 51, "magnetic_order": "none"}, "notes_on_the_results": {"notes": ["At Au2, a coarser mesh of k-points changes the gradient by 14%.", "By Löwdin's projections in the DFT code, Au1's d orbitals hold 9.63 electrons, and dxy + dx²−y² − (dxz + dyz)/2 − dz² is +0.02, with z along the axis of Vzz; Au2's d orbitals hold 9.63 electrons, and dxy + dx²−y² − (dxz + dyz)/2 − dz² is −0.02, with z along the axis of Vzz. These counts move charge from anions to cations, so they compare only between sites with like neighbours, and to about 0.03 electron. A positive imbalance makes Vzz more positive, but uneven p orbitals, which aren't counted, often outweigh it.", "The gradient at Au1 and Au2 is less sure than the known error says. Those of linear gold(I) were 11 to 38% too small, and those of square-planar gold(III) up to 1.9 mm/s off, most of all where the measured one is near zero.", "At In, Sn1, Sn2 and Sn3, a coarser mesh of k-points may change the gradient by up to a quarter, or by 0.04 × 10²¹ V/m² where it is small.", "Where the asymmetry is near 1, Vzz's sign and axis say little."]}, "run_times": {"this_property": ["r²SCAN single point with electric field gradients (16 atoms, 504 k-points): 52 s on 16 vCPUs (Intel Xeon).", "r²SCAN single point with electric field gradients on a coarser k-mesh as a check (16 atoms, 252 k-points): 3.0 min on 4 vCPUs (Intel Xeon).", "r²SCAN single point (16 atoms, 240 k-points): 49 s on 16 vCPUs (Intel Xeon).", "Together these used 39 vCPU-minutes."]}}